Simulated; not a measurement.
{"material": "Pt on 3C-SiC(110)", "family": "contacts to silicon carbide", "design": {"semiconductor": "3C-SiC", "face": "(110)", "contact": "Pt"}, "name": "Pt on 3C-SiC(110)", "semiconductor": "3C-SiC", "semiconductor_face": "(110)", "contact": "Pt", "contact_structure": "fcc", "contact_space_group": "Fm-3m", "spin": "none, so any magnetic order is left out", "terminating_element": null, "segregated_element": null, "method": "Periodic cells of alternating semiconductor and contact, each with two interfaces and its own orientation of the contact, which takes the strain. The learned potential PET-MAD chose each cell's endings and arrangement. Our DFT code then relaxed all but the semiconductor's middle in r²SCAN (PAW, 480 eV). A barrier joins r²SCAN's Fermi level to the bulk's HSE06 band edges through the electrostatic potential in that middle, with spin–orbit coupling in the valence edge. It and the interface energy are means of the cell's two interfaces. The interface energy is against the bulk semiconductor and the strained contact, whose strain energy is the learned potential's, at the chemical potentials given, which are in the middle of any range that is left free, and against the pure element for any added atoms. That with no reservoir has each cell at the potentials that favour it least, of those that the two crystals allow. A relaxation has settled once its forces are under 0.12 eV/Å and the next step promises under 0.03 eV, or once they are under 0.35 eV/Å and two steps have gained under 0.03 eV.", "check_against_measurements": {"summary": "This method failed its comparison with measurements on such contacts. Against 8 published barriers of cleanly laid or reacted contacts on bare 6H-SiC, it was 0.39 eV off (root mean square), and 0.18 eV too high on average. Seven more, on oxygen-covered 3C-SiC, were 0.71 eV too low. Over all 15, the difference between two contacts was 0.51 eV off, which is worse than the 0.41 eV of predicting none, and had the right sign in only 12 of 23 pairs that differ by 0.2 eV or more. Most compounds, and interface energies, are unchecked. The calculated gaps are 0.11 to 0.14 eV under the measured ones in Hara's thesis (Kyoto University). So these values are this method's, and aren't known to be a real contact's.", "properties": {}}, "notes": ["every interface is clean and at 0 K; the search lets the outer 3 to 4 Å of each crystal mix, which for a reactive metal can take up most or all of the contact, as that may be only 11 Å thick", "the search is short and can miss the lowest arrangement, and the barriers have no image lowering or band bending", "the k-mesh is shifted to leave out the zone's centre, so states at a band's very edge aren't sampled; a negative barrier means that the Fermi level lies in the band, and its size is rough", "VASP supplied the band edges' small steps from the k-mesh to the true extrema, and the spin–orbit shift"], "caution": "Some of these results are doubtful; see the notes after them.", "electron_barrier_eV": 0.62, "hole_barrier_eV": 1.6, "hse06_band_gap_eV": 2.22, "interface_energy_J_per_m2": -0.66, "interface_energy_with_no_reservoir_J_per_m2": -0.16, "values_are": "means over the cells", "cells_without_a_result": 0, "barrier_standard_error_eV": 0.27, "barrier_standard_error_is": "from the 0.27 eV by which such a contact's cells usually scatter", "chemical_potentials_against_the_elements_eV": {"Si": -0.36, "C": -0.36, "Pt": 0.0}, "cells": [{"contact_face": "(110)", "contact_strains_percent": [-4.3, -4.3], "area_angstrom2": 40.2, "formula": "C34Pt35Si41", "electron_barrier_eV": 0.62, "hole_barrier_eV": 1.6, "interface_energy_J_per_m2": -0.66, "rough_electron_barriers_at_the_semiconductors_upper_and_lower_faces_from_the_field_in_its_middle_eV": [0.73, 0.52], "k_mesh": [6, 4, 1], "largest_force_eV_per_angstrom": 0.094, "relaxation_settled": true, "thickest_mixed_layer_angstrom": 2.7, "contact_atoms": 35, "contact_atoms_over_3.6_angstrom_from_the_semiconductors": 13, "structure_from_the_learned_potential": {"lattice_angstrom": [[3.079, 4.354, 0.0], [-6.157, 4.354, 0.0], [-0.801, 0.272, 34.025]], "species": ["Pt", "Pt", "Pt", "Pt", "Si", "Pt", "Pt", "Pt", "Pt", "Pt", "Pt", "Pt", "Si", "Si", "Si", "Si", "Si", "Si", "C", "C", "C", "C", "Si", "C", "C", "Si", "Si", "Si", "C", "Si", "C", "Si", "C", "Si", "C", "Si", "C", "Si", "C", "Si", "C", "Si", "C", "Si", "C", "Si", "C", "Si", "C", "Si", "C", "Si", "C", "Si", "C", "Si", "C", "Si", "C", "Si", "C", "Si", "C", "Si", "C", "Si", "C", "Si", "C", "Si", "C", "Si", "C", "Si", "C", "C", "Si", "C", "C", "Si", "Si", "C", "Si", "Si", "Si", "Pt", "Pt", "Pt", "Pt", "Pt", "Si", "Pt", "Pt", "Pt", "Pt", "Pt", "Pt", "Pt", "Pt", "Pt", "Pt", "Pt", "Pt", "Pt", "Pt", "Pt", "Pt", "Pt", "Pt", "Pt"], "cartesian_positions_angstrom": [[-0.391, 3.025, -14.601], [-1.82, 7.483, -14.225], [-3.261, 5.212, -14.117], [1.148, 5.205, -14.233], [-1.039, 5.359, -13.319], [0.462, 1.07, -13.053], [-3.759, 7.449, -12.338], [-2.949, 2.943, -12.286], [-0.311, 3.482, -11.988], [-1.726, 5.767, -10.692], [-1.319, 1.244, -10.66], [-4.667, 5.602, -10.597], [-2.984, 8.118, -10.214], [-3.144, 3.941, -10.192], [0.004, 4.351, -9.925], [-1.51, 2.174, -8.51], [-1.551, 6.52, -8.453], [1.527, 2.164, -8.456], [-3.07, 3.229, -8.461], [-3.092, 7.578, -8.414], [0.003, 3.298, -8.404], [-1.531, 1.097, -6.945], [-3.08, 4.348, -6.945], [-4.626, 5.425, -6.931], [-1.54, 5.427, -6.927], [-0.007, 0.001, -6.934], [0.009, 4.372, -6.893], [-1.544, 6.533, -5.386], [-3.08, 3.264, -5.399], [-4.616, 6.526, -5.386], [-3.083, 7.619, -5.393], [-1.536, 2.182, -5.391], [0.006, 3.266, -5.379], [-3.079, 4.354, -3.848], [-1.539, 5.442, -3.848], [-6.157, 4.354, -3.848], [-4.618, 5.442, -3.848], [0.0, 4.354, -3.848], [-1.539, 1.088, -3.848], [-1.539, 6.531, -2.309], [-3.079, 3.265, -2.309], [-4.618, 6.531, -2.309], [-3.079, 7.619, -2.309], [-1.539, 2.177, -2.309], [0.0, 3.265, -2.309], [-3.079, 4.354, -0.77], [-1.539, 5.442, -0.77], [-6.157, 4.354, -0.77], [-4.618, 5.442, -0.77], [0.0, 4.354, -0.77], [-1.539, 1.088, -0.77], [-1.539, 6.531, 0.77], [-3.079, 3.265, 0.77], [-4.618, 6.531, 0.77], [-3.079, 7.619, 0.77], [-1.539, 2.177, 0.77], [0.0, 3.265, 0.77], [-3.079, 4.354, 2.309], [-1.539, 5.442, 2.309], [-6.157, 4.354, 2.309], [-4.618, 5.442, 2.309], [0.0, 4.354, 2.309], [-1.539, 1.088, 2.309], [-1.539, 6.531, 3.848], [-3.079, 3.265, 3.848], [-4.618, 6.531, 3.848], [-3.079, 7.619, 3.848], [-1.539, 2.177, 3.848], [0.0, 3.265, 3.848], [-3.076, 4.354, 5.391], [-1.537, 5.446, 5.412], [-6.156, 4.348, 5.394], [-4.616, 5.422, 5.345], [-0.004, 4.364, 5.38], [-1.543, 1.089, 5.423], [0.012, 3.23, 6.853], [-4.611, 6.491, 6.869], [-3.092, 7.586, 6.913], [-3.083, 3.296, 6.945], [-1.561, 2.198, 6.979], [-1.524, 6.527, 6.981], [-4.657, 5.411, 8.341], [-2.959, 8.562, 8.514], [0.109, 4.03, 8.505], [-3.186, 4.327, 8.553], [-1.407, 5.621, 9.164], [-1.523, 1.342, 9.198], [0.921, 2.357, 9.89], [-3.238, 3.206, 10.602], [-2.858, 7.6, 10.622], [-0.994, 3.32, 11.195], [-1.869, 5.418, 11.902], [-0.437, 1.135, 12.059], [1.143, 3.358, 12.309], [-2.543, 7.602, 13.442], [-4.143, 5.43, 13.465], [0.313, 5.574, 13.575], [-1.222, 3.354, 13.616], [1.217, 3.306, 15.114], [-1.919, 5.514, 15.091], [-0.347, 1.136, 15.009], [-3.47, 3.343, 15.04], [-4.203, 5.506, 16.584], [-1.132, 3.311, 16.596], [-2.673, 7.689, 16.62], [0.398, 5.496, 16.619], [-3.502, 3.363, 18.11], [-0.325, 1.116, 18.106], [-1.919, 5.531, 18.158], [1.243, 3.285, 18.211]]}, "structure_relaxed_in_r2scan": {"lattice_angstrom": [[3.079, 4.354, 0.0], [-6.157, 4.354, 0.0], [-0.862, 0.214, 34.005]], "species": ["Pt", "Pt", "Pt", "Pt", "Si", "Pt", "Pt", "Pt", "Pt", "Pt", "Pt", "Pt", "Si", "Si", "Si", "Si", "Si", "Si", "C", "C", "C", "C", "Si", "C", "C", "Si", "Si", "Si", "C", "Si", "C", "Si", "C", "Si", "C", "Si", "C", "Si", "C", "Si", "C", "Si", "C", "Si", "C", "Si", "C", "Si", "C", "Si", "C", "Si", "C", "Si", "C", "Si", "C", "Si", "C", "Si", "C", "Si", "C", "Si", "C", "Si", "C", "Si", "C", "Si", "C", "Si", "C", "Si", "C", "C", "Si", "C", "C", "Si", "Si", "C", "Si", "Si", "Si", "Pt", "Pt", "Pt", "Pt", "Pt", "Si", "Pt", "Pt", "Pt", "Pt", "Pt", "Pt", "Pt", "Pt", "Pt", "Pt", "Pt", "Pt", "Pt", "Pt", "Pt", "Pt", "Pt", "Pt", "Pt"], "cartesian_positions_angstrom": [[-0.254, 3.088, -14.629], [-1.753, 7.509, -14.234], [-3.154, 5.248, -14.109], [1.215, 5.309, -14.268], [-0.93, 5.376, -13.283], [0.556, 1.072, -13.112], [-3.725, 7.51, -12.328], [-2.923, 3.015, -12.282], [-0.281, 3.396, -12.006], [-1.634, 5.719, -10.72], [-1.422, 1.279, -10.622], [-4.7, 5.638, -10.623], [-3.048, 8.197, -10.194], [-3.163, 4.015, -10.17], [0.001, 4.26, -9.931], [-1.546, 2.174, -8.474], [-1.563, 6.516, -8.475], [1.52, 2.152, -8.454], [-3.094, 3.241, -8.461], [-3.104, 7.572, -8.424], [-0.015, 3.266, -8.388], [-1.548, 1.087, -6.932], [-3.091, 4.349, -6.939], [-4.637, 5.422, -6.927], [-1.549, 5.428, -6.934], [-0.019, -0.005, -6.932], [-0.007, 4.362, -6.887], [-1.549, 6.531, -5.394], [-3.085, 3.262, -5.395], [-4.623, 6.525, -5.388], [-3.088, 7.615, -5.39], [-1.543, 2.18, -5.389], [-0.002, 3.262, -5.373], [-3.079, 4.354, -3.848], [-1.539, 5.442, -3.848], [-6.157, 4.354, -3.848], [-4.618, 5.442, -3.848], [0.0, 4.354, -3.848], [-1.539, 1.088, -3.848], [-1.539, 6.531, -2.309], [-3.079, 3.265, -2.309], [-4.618, 6.531, -2.309], [-3.079, 7.619, -2.309], [-1.539, 2.177, -2.309], [0.0, 3.265, -2.309], [-3.079, 4.354, -0.77], [-1.539, 5.442, -0.77], [-6.157, 4.354, -0.77], [-4.618, 5.442, -0.77], [0.0, 4.354, -0.77], [-1.539, 1.088, -0.77], [-1.539, 6.531, 0.77], [-3.079, 3.265, 0.77], [-4.618, 6.531, 0.77], [-3.079, 7.619, 0.77], [-1.539, 2.177, 0.77], [0.0, 3.265, 0.77], [-3.079, 4.354, 2.309], [-1.539, 5.442, 2.309], [-6.157, 4.354, 2.309], [-4.618, 5.442, 2.309], [0.0, 4.354, 2.309], [-1.539, 1.088, 2.309], [-1.539, 6.531, 3.848], [-3.079, 3.265, 3.848], [-4.618, 6.531, 3.848], [-3.079, 7.619, 3.848], [-1.539, 2.177, 3.848], [0.0, 3.265, 3.848], [-3.082, 4.357, 5.389], [-1.541, 5.443, 5.404], [-6.161, 4.351, 5.395], [-4.62, 5.425, 5.346], [-0.004, 4.366, 5.375], [-1.545, 1.095, 5.421], [0.011, 3.245, 6.859], [-4.623, 6.498, 6.869], [-3.098, 7.586, 6.916], [-3.095, 3.292, 6.948], [-1.556, 2.203, 6.974], [-1.537, 6.528, 6.959], [-4.678, 5.425, 8.342], [-2.972, 8.559, 8.524], [0.101, 4.084, 8.496], [-3.203, 4.321, 8.556], [-1.449, 5.644, 9.152], [-1.506, 1.369, 9.195], [0.958, 2.42, 9.894], [-3.232, 3.202, 10.601], [-2.811, 7.629, 10.659], [-0.982, 3.292, 11.212], [-1.864, 5.4, 11.891], [-0.419, 1.14, 12.064], [1.176, 3.344, 12.34], [-2.534, 7.592, 13.456], [-4.116, 5.402, 13.48], [0.313, 5.584, 13.539], [-1.195, 3.344, 13.619], [1.228, 3.294, 15.111], [-1.903, 5.494, 15.095], [-0.328, 1.113, 14.996], [-3.457, 3.325, 15.049], [-4.18, 5.481, 16.578], [-1.106, 3.295, 16.564], [-2.656, 7.664, 16.608], [0.415, 5.482, 16.584], [-3.463, 3.348, 18.099], [-0.32, 1.104, 18.061], [-1.897, 5.526, 18.15], [1.273, 3.262, 18.181]]}}], "notes_on_the_results": {"notes": ["in its cell the two crystals have mixed, so the interface isn't abrupt: the barrier there is that of the mixed layer found, and not of the contact's own crystal and face, and the interface energy includes the heat of that reaction, as far as this thin cell and short search let it go", "the search could add or remove atoms at the chemical potentials given, as if from a reservoir, and the interface energy includes what that gained; had the two crystals been their only source, with pure elements left over, the same cells would give −0.16 J/m², or less if those elements reacted in turn"]}, "run_times": ["structure search with the learned potential PET-MAD, 4 runs (110 to 206 atoms): 621 to 1,458 s each on 16 vCPUs (AMD EPYC).", "r²SCAN relaxation in our DFT code (110 atoms): 124 s on 16 vCPUs (AMD EPYC).", "r²SCAN single point in our DFT code (110 atoms): 276 s on 16 vCPUs (AMD EPYC)."]}